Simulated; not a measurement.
{"formula": "CaAu6Ga", "space_group": "P4/mmm", "property": "Mössbauer parameters", "of": {"nucleus": "197Au"}, "method": {"name": "r²SCAN", "program": "dft", "known_error": "Those of linear gold(I) were 11 to 38% too small, and those of square-planar gold(III) up to 1.9 mm/s off, most of all where the measured one is near zero."}, "notes": ["Spin–orbit coupling is left out, which can move the gradients at and beside Au. In our tests it moved some heavy elements' by next to nothing, and Bi's in Bi₂Se₃ by over half.", "The line was fitted to shifts from −1.47 to +2.45 mm/s, so one outside that range may be further off."], "values": {"sites": {"Au1": {"isomer_shift_mm_per_s": null, "quadrupole_splitting_mm_per_s": -3.66, "Vzz_1e21_V_per_m2": -34.5, "asymmetry": 0, "Vzz_axis": "along c (towards a neighbouring Au)"}, "Au2": {"isomer_shift_mm_per_s": null, "quadrupole_splitting_mm_per_s": 1.2, "Vzz_1e21_V_per_m2": 10.5, "asymmetry": 0.69, "Vzz_axis": "along c"}}}, "structure": {"cell": {"a": 3.967, "c": 10.293}, "sites": [["Ca", "1a", 0, 0, 0], ["Au", "2h", 0.5, 0.5, 0.1285], ["Au", "4i", 0, 0.5, 0.3278], ["Ga", "1b", 0, 0, 0.5]], "relaxed_in": "r²SCAN", "starting_structure": "a calculated one from the Alexandria database"}, "ground_state": {"method": "r²SCAN", "program": "dft", "energy_above_hull_meV_per_atom": 61, "magnetic_order": "none"}, "notes_on_the_results": {"notes": ["The parameters are for atoms at rest. Velocities are for the γ ray of 77.3 keV. The splitting has the sign of eQVzz, for the ground level's tabulated quadrupole moment Q of +547 mb (Stone, IAEA, INDC(NDS)-0833, 2021). A site's number counts its element's sites in the structure's order.", "At Au1 the isomer shift comes out as +3.59 mm/s.", "At Au2 the isomer shift comes out as +1.62 mm/s.", "By Löwdin's projections in the DFT code, Au1's d orbitals hold 9.73 electrons, and dxy + dx²−y² − (dxz + dyz)/2 − dz² is +0.04, with z along the axis of Vzz; Au2's d orbitals hold 9.69 electrons, and dxy + dx²−y² − (dxz + dyz)/2 − dz² is −0.02, with z along the axis of Vzz. These counts move charge from anions to cations, so they compare only between sites with like neighbours, and to about 0.03 electron. A positive imbalance makes Vzz more positive, but uneven p orbitals, which aren't counted, often outweigh it.", "The isomer shift is against a source in Pt, from the density at the nucleus by a straight line that is fitted to the measured shifts of 12 sites. It misses those by nearly a fifth of their range, so the shift isn't given as a value."]}, "run_times": {"this_property": ["r²SCAN single point with electric field gradients (8 atoms, 2,420 k-points): 51 s on 4 vCPUs (Intel Xeon).", "r²SCAN single point with electric field gradients on a coarser k-mesh as a check (8 atoms, 1,152 k-points): 29 s on 4 vCPUs (Intel Xeon).", "r²SCAN single point (8 atoms, 588 k-points): 37 s on 4 vCPUs (Intel Xeon).", "Together these used 7.8 vCPU-minutes."]}}